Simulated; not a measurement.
{"film": "amorphous CaMgSi₂O₆", "guest": "Ge", "method": "Plane-wave PAW DFT in our DFT code, at Γ, in fixed periodic cells with one added atom of the guest. Many starts were proposed by a learned potential, and r²SCAN found every structure here, with a cutoff of 330 eV, coarse grids and a held total spin. Energies are single points at those structures, with a free spin and the program's search for lower electronic states, in r²SCAN, r²SCAN+rVV10 and PBEsol at 570 eV, and in HSE06 and DD-PBE0 at 510 eV. (The cutoffs are smooth, and the program's warnings quote their upper ends, 10% higher.) Another method may prefer another site, spin or path than r²SCAN's. DD-PBE0 is PBE0 with 1/ε∞ of exact exchange, here 0.38. A full shell with a wide gap was tested for a magnetic state only in r²SCAN. There is no spin–orbit coupling, and no thermal or zero-point term. A cell's highest filled and lowest empty Kohn–Sham levels are given where they lie at the guest, shifted for its images, which can put them outside the gap.", "cells": "The film is modelled by 6 periodic cells, with no surface, which were chosen from 8 for a low energy, a wide gap and few dangling bonds. First the learned potential PET-MAD-S 1.6 quenched them from the melt at a median rate of about 70 K/ps, with springs to keep hot anions from pairing. r²SCAN, in an earlier build of our DFT code, then aged each by keeping whichever of over 100 local disturbances lowered it, and r²SCAN+rVV10 relaxed it to zero stress. This record uses 2 of them.", "check_against_measurements": "We found no measured energy of solution or charge level to check these against. Ten ions' bonds in silica, two silicate glasses and As₂Se₃ were a mean of 3.7% from those in X-ray absorption, and mostly too long, which missed our mark of 3%. The measured ions have compensating charges nearby, which these lack, and six are in a glass of another composition.", "known_errors": "Cells scatter by a median 0.14 eV, and in 10 trials another seed's first search moved the stablest energy by a mean of 0.15 eV (each about 6% of a typical one), and at worst by 0.65 eV. In cells four times as large, 9 energies at charge +1 moved by a mean of 0.02 eV (about 1%), 16 at +2 by 0.10 eV (2%), and 10 at higher charges by 0.25 eV (5%), and at worst by 0.53 eV. About a tenth of charged sites have a potential that is centred away from the guest, and can be further off. VASP's r²SCAN, at the same structures, differed from 21 energies of solution by a mean of 0.04 eV (1.5%). A search twice as hard found a site over 0.1 eV lower for 16 of 81 charges, and ended that much higher for 3. Real films have rarer and deeper sites, and other defects, than a few small cells do, and their density may differ.", "film_alone": {"atoms_in_a_cell": {"Ca": 11, "Mg": 11, "O": 66, "Si": 22}, "density_g_per_cm3": 2.88, "r²SCAN_permittivity_at_Γ_as_a_median_of_three_cells": {"static": 7.91, "optical": 2.63}, "gap_at_Γ_eV": {"r²SCAN": 4.8, "r²SCAN+rVV10": 4.7, "PBEsol": 4.13, "HSE06": 5.9, "DD-PBE0": 7.95}}, "definitions": "An energy of solution is that of moving one atom from its own crystal (diamond-type Ge, relaxed in each semilocal method on a dense mesh), or from the vacuum, to the lowest site found in a cell. Any electrons go to or from the middle of that method's gap. A real contact sets another Fermi level, and each eV higher adds the charge × 1 eV, so a negative energy needn't mean that the metal dissolves. A charge is the whole cell's, and needn't be the guest's oxidation state. Its images are corrected by Kumagai and Oba's scheme. Charges from 0 to +4 were tried. A learned potential relaxed over 100 starts in a cell, in its voids and its bonds, and at each charge r²SCAN relaxed the lowest few and some others. In cell 1 r²SCAN also started from low sites found there for Cu, Ti and Mg. In cell 2 r²SCAN also started from low sites found there for Ni and Co. The guest replaces no atom, so a slow reaction with the film could end lower. A charge has values only if r²SCAN leaves no loose electron, hole or spin in the film in at least half of the cells, though the film's own bonds may take up or give a pair of electrons. A level under 0 or over the gap lies in a band. Two of the film's atoms count as bonded up to 0.33 Å over their covalent radii's sum, unless both are Si, Ge, B or P and they share two or more N, O or C neighbours. A bond is listed as broken or made only if their distance also changes by over 0.5 Å, and a metal's contacts with metals, Si or Ge aren't listed.", "stablest_charge_at_mid-gap": {"r²SCAN": "+2", "r²SCAN+rVV10": "+2", "PBEsol": "+2", "HSE06": "+2", "DD-PBE0": "+2"}, "its_mean_energy_of_solution_eV": {"from_its_crystal": {"r²SCAN+rVV10": 0.77, "PBEsol": 0.69}, "from_the_free_atom": {"r²SCAN+rVV10": -3.29, "PBEsol": -3.46, "HSE06": -3.32, "DD-PBE0": -3.85}}, "references'_moments_μB": {"the_free_atom": 2.0}, "mean_charge_levels_over_the_valence_edge_eV": {"r²SCAN": {"+4/+3": 1.11, "+3/+2": 1.28, "+2/0": 3.01}, "r²SCAN+rVV10": {"+4/+3": 1.09, "+3/+2": 1.3, "+2/0": 2.99}, "PBEsol": {"+4/+2": 0.93, "+2/0": 2.69}, "HSE06": {"+4/+2": 2.06, "+2/0": 3.89}, "DD-PBE0": {"+4/+2": 3.32, "+2/0": 5.16}}, "methods_agree_on": {"the_stablest_charge": true, "the_sign_from_its_crystal": true, "the_sign_from_the_free_atom": true}, "by_charge": {"0": {"mean_from_its_crystal_eV": {"r²SCAN": 2.22, "r²SCAN+rVV10": 2.06, "PBEsol": 1.95}, "mean_from_the_free_atom_eV": {"r²SCAN": -1.66, "r²SCAN+rVV10": -2.0, "PBEsol": -2.2, "HSE06": -1.44, "DD-PBE0": -1.49}, "r²SCAN_lowest_sites": {"cell 1": {"from_its_crystal_eV": 2.32, "film's_bonds_changed": {"broken": {"Ca–O": 20, "Mg–O": 14, "Si–O": 3}, "made": {"Ca–O": 15, "Mg–O": 12, "Si–O": 3}}, "neighbours_Å": "O 2.03, O 2.03, O 2.43, Mg 2.64, Mg 2.87", "guest's_Bader_charge_e": -0.01, "cell's_moment_μB": 0, "highest_filled_level": {"over_the_film's_valence_edge_eV": 3.11, "share_on_the_guest": 0.47}, "atoms_within_3.6_Å_of_the_guest_xyz": "O 1.69 0.26 -1.08; O -0.64 1.49 -1.22; O 1.72 -1.38 1.04; Mg 0.56 -0.53 2.53; O -2.56 0.61 0.90; Mg -2.66 -1.07 -0.17; Ca 0.41 0.15 -2.97; Si 2.46 1.65 -0.74; Si -2.21 1.75 -1.48; O 1.67 2.72 0.13; Si -1.96 0.96 2.36; O -1.36 -0.41 3.04; O -0.87 2.14 2.58; Si 1.35 -2.90 1.41; Mg 1.22 2.52 2.09; O 0.00 -3.48 0.74; O -3.19 0.47 -1.56; Ca -0.40 -3.28 -1.40"}, "cell 2": {"film's_bonds_changed": {"broken": {"Ca–O": 1, "Mg–O": 2, "Si–O": 2}, "made": {"Ca–O": 2, "Mg–O": 2}}, "neighbours_Å": "O 1.96, O 2.05, Si 2.50, Ca 3.23", "guest's_Bader_charge_e": 0.82, "cell's_moment_μB": 0, "highest_filled_level": {"over_the_film's_valence_edge_eV": 1.57, "share_on_the_guest": 0.38}}}}, "+1": {"mean_from_its_crystal_eV": {"r²SCAN": 1.66, "r²SCAN+rVV10": 1.46, "PBEsol": 1.42}, "mean_from_the_free_atom_eV": {"r²SCAN": -2.21, "PBEsol": -2.73, "HSE06": -2.28, "DD-PBE0": -2.58}, "r²SCAN_lowest_sites": {"cell 1": {"from_its_crystal_eV": 1.3, "charge_correction_in_that_eV": 0.16, "film's_bonds_changed": {"broken": {"Ca–O": 18, "Mg–O": 13, "Si–O": 3}, "made": {"Ca–O": 15, "Mg–O": 13, "Si–O": 3}}, "neighbours_Å": "O 1.95, O 1.98, O 2.32, Mg 3.03", "guest's_Bader_charge_e": 0.65, "cell's_moment_μB": 1.0, "guest's_Hirshfeld_moment_μB": 0.53, "highest_filled_level": {"over_the_film's_valence_edge_eV": 2.29, "share_on_the_guest": 0.53}, "lowest_empty_level": {"over_the_film's_valence_edge_eV": 3.85, "share_on_the_guest": 0.49}, "atoms_within_3.6_Å_of_the_guest_xyz": "O 1.68 0.33 -0.93; O -0.66 1.39 -1.23; O 1.60 -1.14 1.24; Mg 0.51 -0.41 2.78; O -2.62 0.75 1.09; Si 2.40 1.75 -0.51; Mg -2.89 -0.91 0.06; Ca 0.54 0.25 -2.98; O 1.46 2.66 0.39; Si -2.19 1.89 -1.35; Si 1.28 -2.70 1.57; O -0.05 -3.27 0.88; Si -1.99 1.08 2.53; O -1.39 -0.30 3.20; O -0.79 2.17 2.70; O 0.25 -1.98 -2.98"}, "cell 2": {"from_its_crystal_eV": 2.03, "charge_correction_in_that_eV": 0.1, "film's_bonds_changed": {"broken": {"Ca–O": 1, "Si–O": 2}, "made": {"Ca–O": 2, "Mg–O": 2, "Si–O": 1}}, "neighbours_Å": "O 1.95, O 2.02, Ca 2.96", "guest's_Bader_charge_e": 0.72, "cell's_moment_μB": 1.0, "guest's_Hirshfeld_moment_μB": 0.59, "highest_filled_level": {"over_the_film's_valence_edge_eV": 2.6, "share_on_the_guest": 0.59}, "lowest_empty_level": {"over_the_film's_valence_edge_eV": 4.25, "share_on_the_guest": 0.53}, "atoms_within_3.6_Å_of_the_guest_xyz": "O -0.71 0.41 1.77; O -0.16 1.97 -0.42; O 1.30 0.59 -2.27; O -0.07 -2.63 0.53; Si 0.01 1.81 2.28; Ca -0.41 -0.70 -2.84; Si -1.56 2.37 -1.09; Si 2.73 0.19 -1.59; O -1.74 1.35 -2.35; O 1.34 2.41 1.69; O 2.80 -1.30 -1.02; Mg 2.01 -2.59 0.17; Mg 1.55 2.91 -0.26; O 2.98 1.37 -0.40; O -2.71 2.03 0.08; Si -0.84 -3.29 -0.75; O -3.34 -0.79 0.61; Mg -2.56 -0.25 2.44"}}}, "+2": {"mean_from_its_crystal_eV": {"r²SCAN+rVV10": 0.77, "PBEsol": 0.69}, "mean_from_the_free_atom_eV": {"r²SCAN+rVV10": -3.29, "PBEsol": -3.46, "HSE06": -3.32, "DD-PBE0": -3.85}, "r²SCAN_lowest_sites": {"cell 1": {"from_its_crystal_eV": 0.96, "charge_correction_in_that_eV": 0.7, "film's_bonds_changed": {"broken": {"Ca–O": 20, "Mg–O": 12, "Si–O": 3}, "made": {"Ca–O": 16, "Mg–O": 13, "Si–O": 3}}, "neighbours_Å": "O 1.95, O 1.97, O 2.07, O 2.15, Ca 3.25", "guest's_Bader_charge_e": 1.33, "cell's_moment_μB": 0, "highest_filled_level": {"over_the_film's_valence_edge_eV": 0.06, "share_on_the_guest": 0.4}, "atoms_within_3.6_Å_of_the_guest_xyz": "O 1.73 0.58 -0.68; O -0.56 1.62 -0.96; O 1.24 -0.58 1.55; O -1.56 0.70 1.31; Mg -2.83 -0.59 0.42; Ca 0.73 0.63 -2.79; Si 1.22 -2.22 1.86; Si 2.44 1.98 -0.20; O 0.33 -1.61 -2.70; Si -2.06 2.21 -0.94; O -0.01 -2.97 1.19; Ca -0.51 -3.06 -0.98; O 1.49 2.87 0.72; Mg 0.63 -0.07 3.39; O -3.21 1.07 -0.80; Si -1.66 1.28 2.83; O -2.66 -2.15 -0.87"}, "cell 2": {"charge_correction_in_that_eV": 0.55, "film's_bonds_changed": {"broken": {"Ca–O": 4, "Mg–O": 3, "Si–O": 1}, "made": {"Ca–O": 3, "Mg–O": 5, "Si–O": 1}}, "neighbours_Å": "O 1.80, O 1.81, O 1.89, Mg 2.73", "guest's_Bader_charge_e": 1.33, "cell's_moment_μB": 0, "highest_filled_level": {"over_the_film's_valence_edge_eV": -0.26, "share_on_the_guest": 0.36}, "atoms_within_3.6_Å_of_the_guest_xyz": "O -0.02 -1.35 -1.20; O 1.13 0.99 -1.02; O -1.53 0.72 -0.84; Mg 1.16 0.48 2.43; Si -2.81 0.62 0.21; O 0.75 -2.38 1.81; O -2.95 -0.84 0.80; Si -0.18 -2.94 -1.30; Si 2.63 1.01 -1.61; O -0.47 1.70 2.75; O -0.17 3.23 0.55; O -2.48 1.85 1.31; Ca -1.38 -0.65 -3.05; Si -1.17 2.77 1.69; Ca 0.55 3.10 -1.55"}}}, "+3": {"mean_from_its_crystal_eV": {"r²SCAN+rVV10": 1.83, "PBEsol": 1.83}, "mean_from_the_free_atom_eV": {"r²SCAN+rVV10": -2.23, "PBEsol": -2.31, "HSE06": -2.37, "DD-PBE0": -3.11}, "r²SCAN_lowest_sites": {"cell 1": {"from_its_crystal_eV": 1.64, "charge_correction_in_that_eV": 1.4, "film's_bonds_changed": {"broken": {"Ca–O": 3, "Mg–O": 4, "Si–O": 1}, "made": {"Ca–O": 1, "Mg–O": 4, "Si–O": 1}}, "neighbours_Å": "O 1.79, O 1.86, O 1.98, O 2.06", "guest's_Bader_charge_e": 1.9, "cell's_moment_μB": 1.0, "guest's_Hirshfeld_moment_μB": 0.47, "highest_filled_level": {"over_the_film's_valence_edge_eV": 0.57, "share_on_the_guest": 0.42}, "lowest_empty_level": {"over_the_film's_valence_edge_eV": 2.15, "share_on_the_guest": 0.42}}, "cell 2": {"charge_correction_in_that_eV": 1.12, "film's_bonds_changed": {"broken": {"Ca–O": 7, "Mg–O": 3, "Si–O": 2}, "made": {"Ca–O": 7, "Mg–O": 5, "Si–O": 1}}, "neighbours_Å": "O 1.78, O 1.87, O 1.89, O 1.97", "guest's_Bader_charge_e": 1.88, "cell's_moment_μB": 1.0, "guest's_Hirshfeld_moment_μB": 0.43, "highest_filled_level": {"over_the_film's_valence_edge_eV": 0.31, "share_on_the_guest": 0.39}, "lowest_empty_level": {"over_the_film's_valence_edge_eV": 1.9, "share_on_the_guest": 0.41}}}}, "+4": {"mean_from_its_crystal_eV": {"r²SCAN": 3.4, "r²SCAN+rVV10": 3.09, "PBEsol": 2.96}, "mean_from_the_free_atom_eV": {"r²SCAN+rVV10": -0.97, "PBEsol": -1.19, "HSE06": -1.53, "DD-PBE0": -2.54}, "r²SCAN_lowest_sites": {"cell 1": {"from_its_crystal_eV": 2.53, "charge_correction_in_that_eV": 2.75, "film's_bonds_changed": {"broken": {"Ca–O": 2, "Mg–O": 5, "Si–O": 1}, "made": {"Ca–O": 1, "Mg–O": 4, "Si–O": 1}}, "guest's_Bader_charge_e": 2.52, "cell's_moment_μB": 0, "lowest_empty_level": {"over_the_film's_valence_edge_eV": 2.71, "share_on_the_guest": 0.23}, "atoms_within_3.6_Å_of_the_guest_xyz": "O -0.60 -1.57 -0.54; O -0.56 1.14 -1.25; O -1.23 0.35 1.27; O 1.70 -0.55 -0.40; O 1.37 1.67 0.49; Si 2.58 0.88 -0.33; Si -2.11 1.29 -1.75; Mg -1.50 -1.57 -2.31; Si -1.43 1.67 2.30; Mg -1.75 -2.94 0.22; O -2.92 -0.10 -1.79; O -0.02 1.74 3.05; Ca 1.39 -2.90 -1.47; Ca 0.72 3.30 -1.12"}, "cell 2": {"charge_correction_in_that_eV": 3.05, "film's_bonds_changed": {"broken": {"Ca–O": 12, "Mg–O": 9, "Si–O": 1}, "made": {"Ca–O": 14, "Mg–O": 10, "Si–O": 1}}, "guest's_Bader_charge_e": 2.54, "cell's_moment_μB": 0, "atoms_within_3.6_Å_of_the_guest_xyz": "O -0.33 -0.72 1.51; O 1.61 -0.15 -0.67; O -0.53 1.67 -0.16; O -1.14 -1.04 -1.00; Si 0.82 -1.62 2.38; Si 2.19 0.80 -1.92; Si 0.04 2.86 0.95; O 0.71 2.02 2.15; Mg -0.86 1.89 -2.33; O 2.17 -1.65 1.52; Si -0.75 -2.75 -1.32; Si -2.30 -0.33 -2.16; O 0.54 -3.12 -0.54; O 1.06 1.70 -2.53; O -2.83 0.96 -1.42; O -1.18 0.11 -3.22"}}}}, "run_times": ["the guest's starting places, by geometry alone, 2 runs: 9 to 10 s each on 4 vCPUs (AMD EPYC 9755).", "relaxations with a learned potential, and not DFT, 20 runs (111 atoms): 6 to 37 s each on one shared H100.", "relaxations at each charge, in r²SCAN at the searches' cutoff, in our DFT code, 2 runs (111 atoms): 110 to 118 s each on one H100.", "relaxations at each charge, in r²SCAN at the searches' cutoff, in our DFT code, 10 runs (111 atoms): 180 to 694 s each on 4 vCPUs (AMD EPYC 9755).", "relaxations of the film with the guest taken out, in r²SCAN at the searches' cutoff, in our DFT code, 6 runs (110 atoms): 177 to 729 s each on 4 vCPUs (AMD EPYC 9755).", "single points in r²SCAN, with the search for lower states, in our DFT code, 6 runs (110 atoms): 112 to 263 s each on 8 vCPUs (AMD EPYC 9755).", "single points in r²SCAN, then r²SCAN+rVV10, then PBEsol, with the search for lower states, in our DFT code, 12 runs (110 to 111 atoms): 50 to 364 s each on 8 vCPUs (AMD EPYC, AMD EPYC 9755, Intel Xeon).", "single points in HSE06, then DD-PBE0, with the search for lower states, in our DFT code, 2 runs (110 atoms): 20 to 23 s each on one H200.", "single points in HSE06, then DD-PBE0, with the search for lower states, in our DFT code, 10 runs (111 atoms): 15 to 43 s each on one H100.", "the free atom in r²SCAN, in our DFT code (1 atoms): 193 s on 8 vCPUs (AMD EPYC).", "the free atom in r²SCAN+rVV10, in our DFT code (1 atoms): 156 s on 8 vCPUs (AMD EPYC).", "the free atom in PBEsol, in our DFT code (1 atoms): 48 s on 8 vCPUs (AMD EPYC).", "the free atom in HSE06, in our DFT code (1 atoms): 116 s on 8 vCPUs (AMD EPYC).", "the free atom in DD-PBE0, in our DFT code (1 atoms): 159 s on 8 vCPUs (AMD EPYC 9755).", "the guest's own crystal, relaxed in r²SCAN, in our DFT code (2 atoms): 9 s on 8 vCPUs (AMD EPYC).", "the guest's own crystal, relaxed in r²SCAN+rVV10, in our DFT code (2 atoms): 16 s on 8 vCPUs (AMD EPYC).", "the guest's own crystal, relaxed in PBEsol, in our DFT code (2 atoms): 8 s on 8 vCPUs (AMD EPYC)."]}